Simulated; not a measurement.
{"formula": "TiNbTe4", "space_group": "C2/m", "property": "electric field gradients and quadrupole couplings", "method": {"name": "r²SCAN+rVV10", "program": "dft", "known_error": "In our tests on 74 crystals, 83 quadrupole couplings of various elements lay typically 10% from the measured ones, and within 25% four times in five, though small ones can be far off."}, "notes": ["The gradients are for atoms at rest. Vzz is the tensor's principal value of largest size. A coupling is the size of eQVzz/h, for the isotope's tabulated quadrupole moment Q (Stone, IAEA, INDC(NDS)-0833, 2021). A site's number counts its element's sites in the structure's order.", "Spin–orbit coupling is left out, which can move the gradients at and beside Te. In our tests it moved some heavy elements' by next to nothing, and Bi's in Bi₂Se₃ by over half."], "caution": "Some of these results are doubtful; see the notes after them.", "structure": {"cell": {"a": 15.003, "b": 3.735, "c": 6.47, "beta": 115.59}, "sites": [["Ti", "2a", 0, 0, 0], ["Nb", "2d", 0, 0.5, 0.5], ["Te", "4i", 0.1307, 0, 0.8018], ["Te", "4i", 0.3707, 0, 0.7078]], "relaxed_in": "r²SCAN+rVV10", "starting_structure": "a guess, made by putting other elements into a structure that a learned potential had relaxed, and scaling its cell"}, "values": {"sites": {"Ti": {"Vzz_1e21_V_per_m2": -3.54, "asymmetry": 0.16, "isotope": "49Ti", "quadrupole_coupling_size_MHz": 21.2, "highest_NQR_line_MHz": 4.52}, "Nb": {"Vzz_1e21_V_per_m2": -7.09, "asymmetry": 0.15, "Vzz_axis": "at 50° to its shortest bond (to Te)", "isotope": "93Nb", "quadrupole_coupling_size_MHz": 54.9, "highest_NQR_line_MHz": 9.13}, "Te1": {"Vzz_1e21_V_per_m2": -11.6, "asymmetry": 0.12}, "Te2": {"Vzz_1e21_V_per_m2": -10.0, "asymmetry": 0.0}}}, "ground_state": {"method": "r²SCAN+rVV10", "program": "dft", "energy_above_hull_meV_per_atom": 27, "magnetic_order": "none"}, "notes_on_the_results": {"notes": ["By Löwdin's projections, Nb's d orbitals hold 4.28 electrons, and dxy + dx²−y² − (dxz + dyz)/2 − dz² is −0.13, with z along the axis of Vzz. These counts move charge from anions to cations, so they compare only between sites with like neighbours, and to about 0.03 electron. A positive imbalance makes Vzz more positive, but uneven p orbitals, which aren't counted, often outweigh it.", "At Ti, Te1 and Te2, a coarser mesh of k-points may change the gradient by up to a quarter, or by 0.04 × 10²¹ V/m² where it is small."]}, "run_times": {"this_property": ["r²SCAN+rVV10 single point with electric field gradients, 2 runs (6 atoms): 9 s (1,296 k-points) and 33 s (3,024 k-points) on 16 vCPUs.", "r²SCAN+rVV10 single point (6 atoms, 588 k-points): 13 s on 16 vCPUs (AMD EPYC).", "Together these used 15 vCPU-minutes."]}}